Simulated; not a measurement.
{"formula": "Ba3UN4", "space_group": "Fmm2", "property": "lattice thermal conductivity", "of": {"temperature_K": 600}, "method": {"name": "the phonons' Boltzmann equation by relaxation times, with three-phonon and isotope scattering, and wave-like tunnelling between branches, on forces from r²SCAN", "program": "The DFT code and phono3py 4.13, with our own scripts for the force constants", "known_error": "In our tests near 300 K, some in PBEsol, crystals that were too anharmonic for this method or had imaginary modes came out at 0.3 to 4 times the measured value."}, "notes": ["The crystal is taken as perfectly ordered, and any mixing of its elements on one kind of site, as in a solid solution, would usually lower the conductivity, and greatly if their masses differ widely.", "An element's sites are numbered in the order in which the structure lists them.", "Wavevectors q are in the reciprocal axes of the conventional cell.", "The vibrations are calculated without spin–orbit coupling, which can shift them with such heavy atoms.", "The remaining notes are on the crystal's structure and ground state.", "In our tests against measurement, r²SCAN bound U₂N₃ too strongly, by 0.12 to 0.15 eV per atom, though it had UN's formation energy right.", "With spin–orbit coupling a gap in r²SCAN is usually too narrow, so it needn't be nearer the real one than the gap without."], "caution": "Some of these results are doubtful; see the notes after them.", "structure": {"cell": {"a": 7.815, "b": 11.07, "c": 7.71}, "sites": [["Ba", "4a", 0, 0, 0], ["Ba", "8b", 0.25, 0.25, 0.2463], ["U", "4a", 0, 0, 0.5157], ["N", "8c", 0, 0.1817, 0.4914], ["N", "8d", 0.2028, 0, 0.6999]], "relaxed_in": "r²SCAN", "starting_structure": "a calculated one, made by putting other elements into a structure from the Materials Project or the Crystallography Open Database and relaxing it with the learned potential PET-OMat"}, "values": {"conductivity_W_per_m_K": null}, "ground_state": {"method": "r²SCAN", "program": "dft", "energy_above_hull_meV_per_atom": 0, "magnetic_order": "none"}, "notes_on_the_results": {"notes": ["The conductivity isn't settled, since the fitted force constants give imaginary phonons, among them one of 8i cm⁻¹ at q = (0, 0, 2/3) (in the Brillouin zone of Fmm2), moving the atoms mostly along b, with 88% of its kinetic energy on Ba (77% on Ba1 and 11% on Ba2), which may be the fit's error or a real instability.", "With the imaginary modes simply left out, phono3py gives 1.1 W/(m K) at 600 K, as a mean over directions, with principal values from 0.81 to 1.6. That is by relaxation times and tunnelling, and without four-phonon scattering. It may be far off, and counts as no value. In our test in DFT, five real crystals with modes of up to 110i cm⁻¹ came out at 0.3 to 1.9 times their measured conductivities.", "Its harmonic spectrum, by frozen waves, leaves it unsettled whether any mode is imaginary. The lowest came out at 2i cm⁻¹ at the zone-boundary point q = (0, 0, 1).", "The remaining notes are on the crystal's structure and ground state.", "At its size, the gap in r²SCAN is typically 20 to 40% too narrow, by our tests, and can be under half the real one."]}, "run_times": {"this_property": ["Drawing of randomly displaced supercells: 2 s on 4 vCPUs (AMD EPYC).", "r²SCAN single point, 74 runs: from 8 s (40 atoms, 9 k-points) to 28 s (40 atoms, 12 k-points) on 16 vCPUs (Intel Xeon), summing to 20 min.", "r²SCAN single point, 108 runs: from 22 s (24 atoms, 9 k-points) to 54 s (32 atoms, 12 k-points) on 4 vCPUs (Intel Xeon), summing to 72 min.", "r²SCAN DFPT permittivity and Born charges with their ground state (8 atoms, 128 k-points, 128-point k-mesh for the field's response in a reduced basis, 576-point k-mesh for the sum of the electric susceptibility): 2.0 min on 16 vCPUs (Intel Xeon).", "phono3py, harmonic phonons, after a fit of force constants to given forces (8 atoms, 1,260 q-points): 37 s on 16 vCPUs (Intel Xeon).", "phono3py, phonon Boltzmann transport by relaxation times with three-phonon scattering, after a fit of force constants to given forces (8 atoms, 1,260 q-points): 2.1 min on 16 vCPUs (AMD EPYC).", "Together these used 11 vCPU-hours."]}}